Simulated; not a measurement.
{"formula": "CaSn3", "space_group": "Pm-3m", "property": "Mössbauer parameters", "of": {"nucleus": "119Sn"}, "method": {"name": "r²SCAN", "program": "dft", "known_error": "In our tests its isomer shifts missed 27 measured ones by 0.12 mm/s on average, and its splittings were typically a quarter off, and too large for tin(II)."}, "notes": ["The parameters are for atoms at rest. Velocities are for the γ ray of 23.87 keV. The splitting has the sign of eQVzz, for the excited level's tabulated quadrupole moment Q of −132 mb (Stone, IAEA, INDC(NDS)-0833, 2021).", "The isomer shift is against CaSnO₃ or SnO₂, from the density at the nucleus by a straight line that is fitted to the measured shifts of 27 sites. How well it ranks similar crystals hasn't been tested.", "Spin–orbit coupling is left out, which can move the gradients at and beside Sn. In our tests it moved some heavy elements' by next to nothing, and Bi's in Bi₂Se₃ by over half.", "The remaining notes are on the crystal's structure and ground state.", "r²SCAN puts grey tin, the reference for Sn, about 0.1 eV per atom too far below white tin, the metal (against the real difference in Mehl et al., arXiv:2010.07168). So a metal's formation energy can be about 0.1 eV too high for each Sn atom, as our fit to measured intermetallics also finds, with a wide scatter. That changes its energy above the hull only where elemental Sn is a competing phase."], "caution": "The crystal's structure or ground state is in some doubt; see the notes after the results.", "structure": {"cell": {"a": 4.739}, "sites": [["Ca", "1a", 0, 0, 0], ["Sn", "3c", 0, 0.5, 0.5]], "relaxed_in": "r²SCAN", "starting_structure": "a measured one from the Crystallography Open Database"}, "values": {"sites": {"Sn": {"isomer_shift_mm_per_s": 2.59, "quadrupole_splitting_mm_per_s": -1.06, "Vzz_1e21_V_per_m2": 12.8, "asymmetry": 0, "Vzz_axis": "along ⟨100⟩"}}}, "ground_state": {"method": "r²SCAN", "program": "dft", "energy_above_hull_meV_per_atom": 53, "magnetic_order": "none"}, "notes_on_the_results": {"notes": ["By Löwdin's projections, Sn's valence shell holds 1.58 s and 2.55 p electrons, of which the p orbital along the axis of Vzz holds 0.72 electrons, and the two across it 0.91 each on average. These counts move charge from anions to cations, so they compare only between sites with like neighbours, and to about 0.03 electron. In our tests an imbalance of under 0.2 electron followed the gradient poorly. In a few test crystals an s electron was worth about +3.6 mm/s of shift, and a p electron −0.4.", "The remaining notes are on the crystal's structure and ground state.", "Learned potentials relaxed some other structures of this formula and put them higher, and DFT didn't calculate them, so one may still be lower."]}, "run_times": {"this_property": ["r²SCAN single point with electric field gradients, 2 runs (4 atoms): 8 s (3,456 k-points) and 17 s (9,826 k-points) on 4 vCPUs (AMD EPYC).", "r²SCAN single point (4 atoms, 2,048 k-points): 7 s on 4 vCPUs (AMD EPYC).", "Together these used 2.1 vCPU-minutes."]}}